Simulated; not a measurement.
{"formula": "SbSe2", "space_group": "C2/m", "property": "Mössbauer parameters", "of": {"nucleus": "121Sb"}, "method": {"name": "r²SCAN+rVV10", "program": "dft", "known_error": "In our tests its isomer shifts missed 16 measured ones by 0.5 mm/s on average, and its quadrupole couplings missed 83 measured ones of various elements, three of them Sb's, by 10% in the median."}, "notes": ["The parameters are for atoms at rest. The coupling is eQVzz, for a tabulated quadrupole moment Q of −543 mb (Stone, IAEA, INDC(NDS)-0833, 2021).", "The isomer shift is against InSb, from the density at the nucleus by a straight line that is fitted to measured shifts. In our tests that line put InSb itself at +0.47 mm/s, and not at zero. How well it ranks similar crystals hasn't been tested.", "Spin–orbit coupling is left out, which can move the gradients at and beside Sb. In our tests it moved some heavy elements' by next to nothing, and Bi's in Bi₂Se₃ by over half.", "The remaining notes are on the crystal's structure and ground state.", "Without spin–orbit coupling, a narrow gap in r²SCAN+rVV10 of a compound of Sb, Te, Hg or Tl can be too wide as well as too narrow."], "caution": "The crystal's structure or ground state is in some doubt; see the notes after the results.", "structure": {"cell": {"a": 11.286, "b": 4.031, "c": 7.951, "beta": 109.72}, "sites": [["Sb", "4i", 0.1056, 0, 0.3264], ["Se", "4i", 0.3463, 0, 0.3961], ["Se", "4i", 0.389, 0, 0.927]], "relaxed_in": "r²SCAN+rVV10", "starting_structure": "a calculated one from the Alexandria database"}, "values": {"sites": {"Sb": {"isomer_shift_mm_per_s": -5.89, "quadrupole_coupling_mm_per_s": 7.73, "Vzz_1e21_V_per_m2": -17.6, "asymmetry": 0.09, "Vzz_axis": "towards a neighbouring Se"}}}, "ground_state": {"method": "r²SCAN+rVV10", "program": "dft", "energy_above_hull_meV_per_atom": 10, "magnetic_order": "none"}, "notes_on_the_results": {"notes": ["By Löwdin's projections, Sb's valence shell holds 1.89 s and 2.50 p electrons, of which the p orbital along the axis of Vzz holds 0.91 electrons, and the two across it 0.80 each on average. These counts move charge from anions to cations, so they compare only between sites with like neighbours, and to about 0.03 electron. So small an imbalance says little about the gradient. In a few test crystals an s electron was worth about −19 mm/s of shift, and a p electron +1.", "The remaining notes are on the crystal's structure and ground state.", "The crystal lies 10 meV per atom above another structure of this formula, one built by analogy with a form of BiSe₂, in space group C2/m too but with its atoms arranged differently."]}, "run_times": {"this_property": ["r²SCAN+rVV10 single point with electric field gradients (6 atoms, 240 k-points): 9 s on 4 vCPUs (AMD EPYC).", "r²SCAN+rVV10 single point (6 atoms, 240 k-points): 25 s on 4 vCPUs (Intel Xeon).", "Together these used 2.3 vCPU-minutes."]}}